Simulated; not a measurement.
{"formula": "Zn2SiO4", "space_group": "I-42d", "property": "point defect", "of": {"defect": "P on Si's site"}, "method": {"name": "r²SCAN supercell at one k-point, searched from several starting structures in PBEsol, corrected for its size, and set against HSE06's band edges", "program": "VASP 6.6.1, with our DFT code for the band edges and the permittivity, and pydefect 0.10.1 for the correction", "known_error": "Twenty donors' levels were 0.15 eV from measured ones on average, but the seven deeper than 0.1 eV were 0.4 off and the worst 1.4; formation energies were 0.5 eV off for Schottky and Frenkel pairs, nearly all in halides, and a like calculation of neutral oxygen vacancies was 0.8 eV off."}, "notes": ["Charges from +1 to −1 were calculated, in a supercell of 56 atoms whose images lie 9.5 Å apart. There, at one mean-value k-point, away from Γ, VASP relaxed nine defect structures with PBEsol, and then, with r²SCAN, the best at each charge that the defect held. A relaxation stops, often at its first step in the second functional, once it is predicted to gain under 4 meV more in the first or 8 meV in the second, and that gain is counted. One that runs out of steps may have up to 50 meV left. The size correction (after Kumagai and Oba) uses a static permittivity of 8.8 to 9.0 by axis.", "The remaining notes are on the crystal's structure and ground state.", "The measured crystal that matches it was made under high pressure, and may be only metastable at normal pressure.", "A real form can lie above another if it is made at high pressure or temperature. DFT can also misrank two forms, as r²SCAN puts rutile above anatase, and hcp Co above bcc.", "The gap in r²SCAN is typically 20 to 30% too narrow, by our tests."], "caution": "Some of these results are doubtful; see the notes after them.", "values": {"host_band_gap_eV": 4.74, "stable_charges": [1, 0], "transition_levels": [{"charges": "+1/0", "above_valence_band_eV": 4.67, "below_conduction_band_eV": 0.06, "kind": "shallow donor"}], "formation_energy_with_fermi_level_at_valence_band_top_eV": {"+1": -3.38, "0": 1.29}, "formation_energy_with_fermi_level_in_mid_gap_eV": -1.02, "growth_for_these_energies": {"favours_the_defect": "most", "chemical_potentials_from_elements_at_0_K_eV": {"P": -0.69, "Si": -2.56}, "in_equilibrium_with": ["elemental Zn", "solid Zn₃(PO₄)₂ from the Materials Project"]}}, "structure": {"cell": {"a": 7.013, "c": 6.441}, "sites": [["Zn", "8d", 0.3438, 0.25, 0.125], ["Si", "4a", 0, 0, 0], ["O", "16e", 0.0151, 0.693, 0.3921]], "relaxed_in": "r²SCAN", "starting_structure": "a measured one from the Crystallography Open Database"}, "ground_state": {"method": "r²SCAN", "program": "our DFT code", "energy_above_hull_meV_per_atom": 16, "magnetic_order": "none"}, "notes_on_the_results": {"notes": ["Aligned by the mean electrostatic potential, HSE06's valence-band top lies 0.94 eV below r²SCAN's, and its conduction-band bottom 0.39 eV above r²SCAN's, whose gap is 3.41 eV with the supercell's settings. Unless it is said below, a deep level stays put while those edges move, so its depth changes by that edge's shift.", "The level (+1/0) is shallow: no deeper state of its electron was found by a search that began in PBEsol, and a hydrogen-like model with a calculated band mass of 0.36 free-electron masses binds it by roughly 0.061 eV.", "At a charge of +1, it has 4 O at 1.55 Å, where Si had 4 O at 1.64 Å.", "With the Fermi level at the valence-band top, the formation energy is 7.22 eV at a charge of −1. By these runs that charge is never stable, and in a larger cell the defect may not keep it.", "O₂ is taken as no richer than at 1000 K and 1 bar, and all else is at 0 K. With the Fermi level less than 3.38 eV above the valence-band top its energy is below zero, so it would form until it had pushed the Fermi level back.", "Only the nearest neighbours are listed, so longer bonds may be left out. HSE06 often makes so wide a gap too narrow, by a few tenths of an eV or, in the widest, by over 2 eV, so levels may lie further from one edge or both than is given, and one just inside the true gap may be missed. The edges' error also passes into the formation energies of charged states, and of those with a shallow or localised carrier.", "The remaining notes are on the crystal's structure and ground state.", "The crystal lies 16 meV per atom above another structure of this formula, a measured one (COD 9007627) in space group R-3."]}, "run_times": {"this_property": ["Our DFT code, r²SCAN single point (14 atoms, 4×4×4 k-mesh): 8 s on 4 vCPUs (AMD EPYC).", "Our DFT code, HSE06 single point with band energies (14 atoms, 32 k-points, bands at 1 k-point): 18 s on 16 vCPUs (AMD EPYC).", "Our DFT code, r²SCAN single point with band energies (14 atoms, 5×5×5 k-mesh, bands at 4 k-points): 11 s on 4 vCPUs (AMD EPYC).", "Our DFT code, r²SCAN DFPT Γ-point phonons, permittivity and Born charges with their ground state (14 atoms, 4×4×4 k-mesh, further k-points of its own for the field's response): 22 s on 16 vCPUs (AMD EPYC).", "pydefect, finite-size charge corrections, 8 runs: 2 to 3 s each on 4 vCPUs (Intel Xeon), summing to 19 s.", "Its runs, timed or not, include those on the perfect crystal, and any on an element, but not those behind its hull of competing phases."]}}